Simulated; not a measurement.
{"reaction": "[VO₂F₂]⁻ + H₂O + H⁺ + e⁻ ⇌ [VOF₂(OH)(H₂O)]⁻", "what": "Reduction of V(V) with 2 × fluoride, at a net charge of −1, to V(IV), with a proton for each electron", "ligand": {"name": "fluoride", "as_a_neutral_molecule": "HF", "SMILES_without_its_movable_protons,_and_with_its_donors_numbered": "[F-:1]"}, "about": "An equilibrium in water at 25 °C and infinite dilution, of the sort that decides what wet etches, cleans and polishes dissolve and keep in solution. A complex here has one central atom, and is given in its lowest form found, with whatever number of bound waters that has. Ions and ligands are crossed to fill series, so many of these species would really precipitate, polymerise or react further, or form too slowly to be seen, and none of that is considered.", "series": ["Reduction of M(V) with 2 × fluoride, at a net charge of −1, to M(IV), with a proton for each electron", "Reduction of V(V) with 2 × L, at a net charge of −1, to V(IV), with a proton for each electron", "Reduction of V(V) with n × fluoride, at a net charge of −1, to V(IV), with a proton for each electron", "Reduction of V(V) with 2 × fluoride, at a net charge of q, to V(IV), with a proton for each electron"], "method": {"solvent": "There are two models of the water, both inside a continuum. The fuller one gives each solute 12 explicit outer waters, beyond any that are bound to its centre. The other has no outer waters. The continuum has no hydrogen bonds, and hydrates small or highly charged ions too weakly, so without outer waters a reaction that neutralises charge is often too favourable by many powers of ten.", "structures": "The learned potential OrbMol-v2, with a cheap continuum and corrections from DFT, searched the number of bound waters, the donors, the protons' places, the shape and the conformation. The lowest forms were then relaxed in B3LYP-D4 by PySCF, in C-PCM water with SMD's radii, with def2-SVP on H to F, def2-TZVP on heavier atoms (less the main groups' f functions), and diffuse functions on N, chalcogens and halogens. They were ranked by their free energy in ωB97M-V, the main method, less 8 kJ/mol for each bound water, which is our estimate of its gain from outer waters. The lowest was given outer waters, as were any close second and any likely form with one or two more bound waters, which may last only among outer ones. The lowest of those was then taken, by that method and the potential's vibrations, or by DFT's own where those were in doubt. It's used in every method. The model with no outer waters uses the form from which that cluster was begun, which needn't be its own lowest. Except under its clusters, a species is described below as it is with no outer waters.", "outer_waters": "The learned potential searched about 250 arrangements of the outer waters on that form, and B3LYP-D4 relaxed the whole of the likeliest cluster in which the solute keeps its protons and ligands. Its vibrations are from one-sided differences of DFT's forces, less the potential's estimate of their anharmonic error. A solute X has the chemical potential of X(H₂O)₁₂, less that of (H₂O)₁₂ at a twelfth of the liquid's concentration. One minimum so stands for the liquid's many arrangements. Bound waters may come off as it relaxes, which leaves more than 12 outer ones, and those further ones are subtracted at water's own chemical potential. The solute's conformation isn't searched again among the waters, so it may keep an inner hydrogen bond that they would really open. A free ligand, or an ion with only water's ligands, usually has the mean of two or three independent searches. Any CCSD(T) value with outer waters is ωB97M-V's, plus what CCSD(T) changes in the reaction without them, in which each proton is for this counted as H₃O⁺ less H₂O. There is none if a species has another form among the waters.", "free_energies": "All methods share the terms for nuclear motion: a rigid rotor with B3LYP-D4's unscaled harmonic vibrations, from differences of its forces, with Grimme's free-rotor entropy for modes under about 100 cm⁻¹. Small imaginary wavenumbers, which waters' nearly free turns often give, count as real. The terms include the spin's multiplicity and the symmetry number, which for a complex and its clusters is that of its donors on the nearest ideal polyhedron, halved if it's chiral and its ligand isn't. A linear complex has the whole molecule's, if that is larger. Other forms, conformers and orbital degeneracy aren't counted. Solutes are at 1 mol/L, and water is the pure liquid.", "stand_ins": "So it searched again, with a closed-shell element standing in for the centre, for the forms and outer waters of [VO₂F₂]⁻, and for the forms and outer waters of [VOF₂(OH)(H₂O)]⁻. DFT relaxed both results with the real element, and the second was taken if it was clearly lower or a new form.", "energies": "Final energies are single points by PySCF, in the def2-TZVPD basis with density fitting, in SMD's continuum of water at 25 °C, with SMD18's radii for Br and I and at least 2 Å for each metal. Elements past Kr have def2's scalar-relativistic core potentials, and there is no other relativity, no spin–orbit coupling and no counterpoise correction. The second continuum is C-PCM, with 1.2 times the van der Waals radii (1.32 Å for H, and at least 2.4 Å for metals) and no surface tensions. The values in a vacuum are on the same structures. There most ions with two or more negative charges don't bind their last electrons, which only the basis holds in. Open shells are unrestricted. Several fillings of the centre's open shell were tried where its levels lie close.", "water": "With outer waters, a water molecule's chemical potential is the step from (H₂O)₁₂ to (H₂O)₁₃, by the means of about 16 searches of each. Without them, it's that of one molecule in the continuum, at 55.34 mol/L.", "electrons": "The electron is at the standard hydrogen electrode, with H₂ gas at 1 bar calculated in the same method.", "properties": "Charges, spins and Wiberg's bond orders are of ωB97M-V's orbitals in SMD, in intrinsic atomic orbitals that are built on the free atoms' Hartree–Fock orbitals. The frontier levels are that calculation's too, where the lowest empty one is often a diffuse state, and the dipole is about the centre of mass.", "tests": "Of 464 species that were searched again with twice the starts, 13 came out over 14 kJ/mol lower with outer waters, which is 2.5 powers of ten in a constant, and 13 as much higher. The largest fall was 25 kJ/mol. Of 925 searches of outer waters on ions that had several, 1 ended over 25 kJ/mol above their middle one, or the lower of two. Such a stray is left out, but wouldn't be noticed in a complex with a ligand, which nearly always has only one. In 189 reactions with no outer waters, ωB97M-V/def2-QZVPPD was 2.9 kJ/mol from the main method on average (4.2% of their free energies' mean size). In 189 reactions with no outer waters, ωB97M-V by Psi4 was 0.9 kJ/mol from the main method on average (1.3% of their free energies' mean size).", "runs": "The runs below include those on rival forms, whose warnings needn't apply to the forms that are used."}, "results": [{"model": "with 12 outer waters", "equation": "[VO₂F₂]⁻ + H₂O + H⁺ + e⁻ ⇌ [VOF₂(OH)(H₂O)]⁻", "known_error": "Against 76 potentials that were measured, or follow from measured constants, ωB97M-V's values with 12 outer waters were 0.20 V off on average (34% of their mean size), with a mean error of +0.12. The other methods' average misses were: PBE0-D3(BJ) 0.19, r²SCAN-D4 0.31, CCSD(T) 0.08 (on 12). Between like-charged cases that differ only in the ion or the ligand, the 104 changes were off by 35% of their measured mean size, and 96% of the 83 of 0.2 V or more had the right sign. Within one oxidation state, the 46 changes were off by 14% of their measured mean size, and 100% of the 35 of 0.2 V or more had the right sign. The check of ωB97M-V, whose marks were 0.3 V, 50% and 85%, was passed. For the 6 with this case's charges, the mean error was +0.17, with a standard deviation of 0.39. Too few have this ion or this ligand to give an error for those.", "scatter": "Independent searches of one solute's outer waters scatter by about 6 kJ/mol, which here is a standard deviation of about 0.08 in the value.", "standard potential against the hydrogen electrode, in V": {"ωB97M-V": 1.15, "PBE0-D3(BJ)": 0.94, "r²SCAN-D4": 0.51}, "agreement": "The 3 methods agree in sign, and span 0.64, or 56% of ωB97M-V's value. They share the structures and the model of the water, whose errors aren't in that spread."}, {"model": "with no outer waters", "equation": "[VO₂F₂]⁻ + H₂O + H⁺ + e⁻ ⇌ [VOF₂(OH)(H₂O)]⁻", "known_error": "Against 76 potentials that were measured, or follow from measured constants, ωB97M-V's values with no outer waters were 0.47 V off on average (83% of their mean size), with a mean error of +0.43. The other methods' average misses were: PBE0-D3(BJ) 0.36, r²SCAN-D4 0.27, LC-ωPBE-D3(BJ) 0.44, CCSD(T) 0.29 (on 12). Between like-charged cases that differ only in the ion or the ligand, the 104 changes were off by 29% of their measured mean size, and 99% of the 83 of 0.2 V or more had the right sign. Within one oxidation state, the 46 changes were off by 18% of their measured mean size, and 100% of the 35 of 0.2 V or more had the right sign. The check of ωB97M-V, whose marks were 0.3 V, 50% and 85%, was missed. For the 6 with this case's charges, the mean error was +0.29, with a standard deviation of 0.45. Too few have this ion or this ligand to give an error for those.", "standard potential against the hydrogen electrode, in V": {"ωB97M-V": 0.64, "PBE0-D3(BJ)": 0.43, "r²SCAN-D4": -0.04, "LC-ωPBE-D3(BJ)": 0.56}, "agreement": "The 4 methods differ in sign, and span 0.68, or 106% of ωB97M-V's value. They share the structures and the model of the water, whose errors aren't in that spread.", "in_another_continuum": {"ωB97M-V in C-PCM": 0.6}}], "change_per_unit_of_pH_V": -0.059, "free_energy's_parts_kJ_per_mol, with H₂ as the reductant": {"ωB97M-V energy in a vacuum": -63.1, "ωB97M-V SMD solvation": -48.8, "B3LYP-D4 nuclear motion, with spin and symmetry": 50.4, "total with no outer waters": -61.4, "ωB97M-V change to the model with outer waters": -49.3, "total with 12 outer waters": -110.7}, "species": [{"species": "[VO₂F₂]⁻", "spin": "singlet", "coordination_number": 4, "shape": "tetrahedral", "bonds_to_the_centre": [{"donor": "F", "B3LYP-D4_lengths_Å": [1.796, 1.796], "ωB97M-V_bond_orders": [0.63, 0.63]}, {"donor": "O", "B3LYP-D4_lengths_Å": [1.615, 1.615], "ωB97M-V_bond_orders": [1.77, 1.77]}], "ωB97M-V_charges_e": {"V": 1.51, "F, on average": -0.57, "O, on average": -0.69}, "ωB97M-V_levels_eV": {"highest filled": -10.584, "lowest empty": 0.366}, "ωB97M-V_dipole_D": 1.93, "ωB97M-V_SMD_solvation_energy_kJ_per_mol": -233.5, "B3LYP-D4_zero_point_energy_kJ_per_mol": 27.0, "symmetry_number": 2, "searched": {"relaxations by the learned potential": 528, "constitutions ranked by DFT": 22, "forms that DFT began to relax": 12}, "other_forms": [{"form": "[VO₂F₂(H₂O)]⁻", "spin": "singlet", "shape": "trigonal bipyramidal", "donors": {"F": 2, "O": 2, "H₂O": 1}, "free_energy_above_it_with_no_outer_waters_kJ_per_mol": {"ωB97M-V": 26.5, "PBE0-D3(BJ)": 30.9, "r²SCAN-D4": 22.6, "LC-ωPBE-D3(BJ)": 32.2}}, {"form": "[VO₂F₂(H₂O)₂]⁻", "spin": "singlet", "shape": "octahedral", "donors": {"F": 2, "O": 2, "H₂O": 2}, "free_energy_above_it_with_no_outer_waters_kJ_per_mol": {"ωB97M-V": 36.0, "PBE0-D3(BJ)": 44.7, "r²SCAN-D4": 29.6, "LC-ωPBE-D3(BJ)": 46.1}}], "B3LYP-D4_harmonic_wavenumbers_cm⁻¹": "171 238 248 267 362 622 650 955 1008", "B3LYP-D4_atoms_Å": "V 0.000 0.000 0.000; F -0.260 1.720 0.445; F -0.724 -0.292 -1.617; O -0.701 -0.961 1.092; O 1.582 -0.320 -0.043", "forms_compared_with_outer_waters": {"about": "Each is from its own search, and as DFT left it. Their free energies are by ωB97M-V and the learned potential's vibrations, and are unsure by about 10 kJ/mol. ", "forms": [{"form": "[VO₂F₂]⁻", "spin": "singlet", "shape": "tetrahedral", "donors": {"F": 2, "O": 2}, "free_energy_kJ_per_mol": 0}, {"form": "[VO₂F₂(H₂O)₂]⁻", "spin": "singlet", "shape": "octahedral", "donors": {"F": 2, "O": 2, "H₂O": 2}, "free_energy_kJ_per_mol": 29}]}, "its_clusters_with_outer_waters": [{"hydrogen_bonds_given_to_the_outer_waters": 0, "hydrogen_bonds_taken_from_them": 7, "ωB97M-V_charge_on_them_e": -0.25, "B3LYP-D4_bonds_to_the_centre_Å": {"F": [1.793, 1.799], "O": [1.613, 1.616]}, "ωB97M-V_chemical_potential_less_that_with_no_outer_waters_kJ_per_mol": 18.3}], "the_first_cluster's_B3LYP-D4_atoms_Å": "V 0.000 0.000 0.000; F -0.769 1.590 0.310; F -0.037 -0.370 -1.761; O -0.797 -1.152 0.799; O 1.535 0.019 0.506; O 0.207 -4.989 0.954; H 1.001 -4.797 0.408; H 0.265 -4.319 1.675; O 2.956 -2.224 1.438; H 2.738 -2.907 0.757; H 2.518 -1.409 1.112; O 3.389 0.958 -1.536; H 2.819 0.714 -0.782; H 3.738 0.092 -1.864; O 4.310 -1.505 -2.376; H 4.692 -1.789 -1.512; H 3.479 -2.007 -2.480; O 2.393 -4.084 -0.503; H 3.170 -4.588 -0.787; H 2.135 -3.523 -1.280; O 1.618 -2.540 -2.608; H 0.858 -3.100 -2.910; H 1.189 -1.719 -2.306; O -1.605 -3.615 -0.595; H -1.000 -4.170 -0.040; H -1.447 -2.712 -0.264; O 5.403 -1.978 0.129; H 4.600 -2.051 0.698; H 5.874 -2.816 0.255; O -0.657 -3.942 -3.140; H -0.556 -4.897 -3.271; H -1.034 -3.844 -2.227; O 0.473 -2.827 2.724; H 1.399 -2.641 2.460; H -0.045 -2.223 2.153; O 1.438 1.581 -3.406; H 2.168 1.400 -2.766; H 0.730 0.990 -3.103; O -3.612 1.506 0.633; H -3.768 0.584 0.888; H -2.645 1.564 0.531"}, {"species": "[VOF₂(OH)(H₂O)]⁻", "spin": "doublet", "spins_tried": ["doublet"], "ωB97M-V_⟨S²⟩": 0.76, "coordination_number": 5, "shape": "distorted trigonal bipyramidal", "opposite_each_other": ["F and H₂O"], "bonds_to_the_centre": [{"donor": "F", "B3LYP-D4_lengths_Å": [1.88, 1.89], "ωB97M-V_bond_orders": [0.5, 0.51]}, {"donor": "O", "B3LYP-D4_lengths_Å": [1.615], "ωB97M-V_bond_orders": [1.85]}, {"donor": "OH", "B3LYP-D4_lengths_Å": [1.888], "ωB97M-V_bond_orders": [0.65]}, {"donor": "H₂O", "B3LYP-D4_lengths_Å": [2.138], "ωB97M-V_bond_orders": [0.26]}], "ωB97M-V_charges_e": {"V": 1.48, "F, on average": -0.67, "H₂O": 0.15, "OH": -0.57, "O": -0.71}, "ωB97M-V_spin_on_the_centre": 1.06, "most_positive_proton": {"on": "O", "ωB97M-V_charge_e": 0.434, "B3LYP-D4_bond_length_Å": 0.972}, "ωB97M-V_levels_eV": {"highest filled": -9.043, "lowest empty": 0.813}, "ωB97M-V_dipole_D": 7.79, "ωB97M-V_SMD_solvation_energy_kJ_per_mol": -313.0, "B3LYP-D4_zero_point_energy_kJ_per_mol": 116.7, "symmetry_number": 0.5, "searched": {"relaxations by the learned potential": 264, "constitutions ranked by DFT": 16, "forms that DFT began to relax": 12}, "B3LYP-D4_harmonic_wavenumbers_cm⁻¹": "85 119 171 207 222 231 263 281 314 373 427 486 530 570 618 726 978 1563 3741 3788 3817", "B3LYP-D4_atoms_Å": "V 0.000 0.000 0.000; F 1.078 1.552 0.043; F 1.487 -1.006 0.559; O -0.685 -1.934 -0.602; O -0.557 0.465 -1.743; O -1.110 0.287 1.137; H -1.008 -1.983 -1.517; H -0.015 -2.631 -0.511; H -0.276 1.359 -1.993", "forms_compared_with_outer_waters": {"about": "Each is from its own search, and as DFT left it. Their free energies are by ωB97M-V and the learned potential's vibrations, and are unsure by about 10 kJ/mol. ", "forms": [{"form": "[VOF₂(OH)(H₂O)]⁻", "spin": "doublet", "shape": "trigonal bipyramidal", "donors": {"F": 2, "H₂O": 1, "OH": 1, "O": 1}, "free_energy_kJ_per_mol": 0}, {"form": "[VOF₂(OH)(H₂O)₂]⁻", "spin": "doublet", "shape": "octahedral", "donors": {"F": 2, "H₂O": 2, "OH": 1, "O": 1}, "free_energy_kJ_per_mol": 24}]}, "its_clusters_with_outer_waters": [{"hydrogen_bonds_given_to_the_outer_waters": 3, "hydrogen_bonds_taken_from_them": 7, "ωB97M-V_charge_on_them_e": -0.2, "B3LYP-D4_bonds_to_the_centre_Å": {"F": [1.881, 1.9], "O": [1.631], "OH": [1.882], "H₂O": [2.066]}, "ωB97M-V_chemical_potential_less_that_with_no_outer_waters_kJ_per_mol": -22.0}], "the_first_cluster's_B3LYP-D4_atoms_Å": "V 0.000 0.000 0.000; F 0.413 1.820 0.358; F 1.833 -0.354 0.232; O 0.022 -1.820 -0.976; O -0.998 0.551 -1.497; O -0.928 -0.399 1.280; H -0.876 -2.143 -1.246; H 0.400 -2.560 -0.420; H -1.115 1.517 -1.643; O -4.339 2.356 -1.848; H -5.135 2.481 -2.385; H -4.211 1.379 -1.763; O -3.580 -0.236 -1.290; H -2.632 0.058 -1.371; H -3.753 -0.176 -0.324; O -1.679 3.225 -2.119; H -2.635 3.006 -2.139; H -1.542 3.607 -1.223; O -1.327 3.866 0.591; H -0.712 3.099 0.604; H -2.219 3.491 0.786; O 2.307 -2.130 2.259; H 1.617 -1.826 2.892; H 2.264 -1.462 1.542; O -1.921 -3.118 1.370; H -2.235 -3.151 0.443; H -1.623 -2.191 1.463; O 0.741 -3.798 0.688; H 1.321 -3.305 1.318; H -0.164 -3.723 1.067; O -3.905 2.870 0.902; H -4.155 2.794 -0.043; H -3.833 1.936 1.200; O -2.501 -2.743 -1.385; H -2.778 -3.307 -2.123; H -3.044 -1.917 -1.440; O -3.606 0.164 1.479; H -4.036 -0.360 2.172; H -2.647 -0.057 1.524; O 0.150 -1.141 3.753; H -0.404 -1.858 4.097; H -0.294 -0.859 2.923; O -1.160 -0.700 -3.914; H -1.072 -0.257 -3.032; H -1.468 -1.592 -3.697"}], "run_times": ["a search by a learned potential (OrbMol-v2, with a cheap continuum), with single points by B3LYP-D4 in C-PCM water in PySCF, 2 runs (3 to 11 atoms): 18 to 66 s each on 8 vCPUs (AMD EPYC, Intel Xeon).", "relaxation of the likeliest forms by B3LYP-D4 in C-PCM water, in PySCF, 4 runs (3 to 8 atoms): 17 to 164 s each on 4 vCPUs (AMD EPYC, Intel Xeon).", "a search by a learned potential (OrbMol-v2, with a cheap continuum), with single points and forces by B3LYP-D4 in C-PCM water in PySCF, 2 runs (12 to 14 atoms): 159 to 197 s each on 8 vCPUs (AMD EPYC).", "relaxation of the likeliest forms by B3LYP-D4 in C-PCM water, in PySCF, 3 runs (11 to 12 atoms): 120 to 404 s each on 8 vCPUs (AMD EPYC).", "a search by a learned potential (OrbMol-v2, with a cheap continuum and a closed-shell stand-in for the centre), with single points by B3LYP-D4 in C-PCM water in PySCF (11 atoms): 77 s on 8 vCPUs (AMD EPYC).", "a search by a learned potential (OrbMol-v2, with a cheap continuum and a closed-shell stand-in for the centre), with single points and forces by B3LYP-D4 in C-PCM water in PySCF, 2 runs (12 to 14 atoms): 142 to 199 s each on 8 vCPUs (AMD EPYC).", "vibrations by B3LYP-D4 in C-PCM water, in PySCF, 6 runs (2 to 11 atoms): 5 to 327 s each on 4 vCPUs (AMD EPYC, Intel Xeon).", "def2-TZVPD single points in PySCF, in four functionals in SMD water, and in ωB97M-V also in C-PCM and a vacuum, 10 runs (2 to 11 atoms): 5 to 355 s each on 4 vCPUs (AMD EPYC).", "a search for forms with more bound waters by a learned potential (OrbMol-v2, with a cheap continuum), with single points by B3LYP-D4 in C-PCM water in PySCF, 2 runs (12 to 14 atoms): 33 s each on 8 vCPUs (AMD EPYC, Intel Xeon).", "a search of outer waters by a learned potential (OrbMol-v2, with a cheap continuum), 4 runs (41 to 48 atoms): 543 to 873 s each on 32 vCPUs (AMD EPYC, Intel Xeon).", "relaxation with outer waters by B3LYP-D4 in C-PCM water, in PySCF, 8 runs (41 to 48 atoms): 551 to 1,548 s each on 16 vCPUs (AMD EPYC, Intel Xeon).", "a search of outer waters by a learned potential (OrbMol-v2, with a cheap continuum), with a closed-shell stand-in for the centre, 4 runs (41 to 48 atoms): 754 to 1,528 s each on 32 vCPUs (AMD EPYC, Intel Xeon).", "def2-TZVPD single points in PySCF, in three functionals in SMD water, 4 runs (41 to 48 atoms): 653 to 1,075 s each on 16 vCPUs (AMD EPYC).", "vibrations with outer waters by B3LYP-D4 in C-PCM water, in PySCF, 3 runs (41 to 45 atoms): 1,439 to 1,472 s each on 32 vCPUs (AMD EPYC, Intel Xeon).", "relaxation by B3LYP-D4 in C-PCM water, in PySCF (2 atoms): 17 s on 4 vCPUs (AMD EPYC)."]}